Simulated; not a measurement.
{"material": "Hf2Ni3Si4", "space_group": "Cmce (64)", "method": "Plane-wave PAW DFT in our DFT code, on a perfect, fully ordered crystal, which may really be disordered, or stable only at another pressure or temperature. The main method, r²SCAN, relaxed it at 0 K within its space group, and searched its primitive cell for a lower electronic or magnetic state. Its Fermi surface is in r²SCAN, PBEsol, LAK (the meta-GGA of Lebeda, Aschebrock and Kümmel), HSE06 and r²SCAN with spin–orbit coupling, all from that structure and any moments, with no further search. Spin–orbit coupling is left out unless it's named. The interpolated bands were cut into sheets at a row of energies, for a thermal mean at 295 K, and Chambers's formula was summed over the electrons' semiclassical orbits on them, without magnetic breakdown. Except in any section on phonons, the scattering isn't calculated. Every state is assumed to have either the same mean free path λ or the same relaxation time, whose size then cancels from the weak-field Hall coefficient. In r²SCAN with spin–orbit coupling the sheets are the program's coarser ones, since the run with the usual ones failed. The Hall tensors for assumed scattering in r²SCAN with spin–orbit coupling, at 295 K, and any bands' parts of them, come instead from further runs, in which our own code summed the weak-field limit of Chambers's formula over the sheets' triangles, with no orbits. Those sheets were cut at the usual accuracy, though in r²SCAN with spin–orbit coupling without the program's optional refinement.", "definitions": "The Hall tensor R is that of E = (R B) × J, and is negative for electrons. Its mean is a third of its trace. The Hall density is 1/|eR|, from that mean, and counts the carriers only for a single round pocket. ρλ is the resistivity times an equal path, and its mean is that of the mean conductivity. The Hall mobility is the size of the mean R over the mean resistivity, so in an anisotropic metal it mixes directions. It's left out where the anisotropy is extreme, or puts it above the mobility for every choice of axes. The ballistic conductance is per area of the named plane. x lies along a, y in the plane of a and b, and z at right angles to both.", "tests": "Our tests, as shares of a Hall tensor's largest component (or of 0.5e-10 m³/C, if that is more), for assumed scattering: in the main method, finer meshes and sheets moved about 4,000 metals' tensors at 0 K by a median 0.3%, about one in 100 by over 10%, and the worst by 56%. Our own sum over the triangles stands in for the orbits where the usual sheets failed, where ρλ differs over tenfold between directions, or where the tensors at 0 and 295 K lie very far apart. In PBEsol, VASP with BoltzTraP2 repeated 131 cells of up to 8 atoms within a median 2.5% for equal paths and 5% for equal times, though a tenth were over about 20% off, and the worst 73%. The finer settings moved the mean transverse magnetoresistance at 100 T nm by a median 0.3% of itself and up to 20%, where it's over 0.001%. HSE06's k-mesh is twice as coarse as the others', and neither it nor the phonons' meshes were tested.", "lab_check": "Our Hall coefficients missed their lab check, which was fixed beforehand for equal paths. In 15 nonmagnetic compounds at room temperature, two of them silicides and none an aluminide, the main method's differed from the measured ones by a median 59%, with one sign wrong, and 5 of 14 elements' signs were wrong too. For equal times the compounds' differed by 57%, with no sign wrong. With the phonons' own scattering they differed by 39%, with no sign wrong, in the 14 that gave a value. Most of the measurements are of films or were read off figures, and three doubtful ones were left out. Other studies of three of our worst misses, which we looked for only afterwards, differ from those used by up to tenfold and lie nearer to ours, so these figures may overstate our errors up to twofold.", "doubts": ["Some of these results are doubtful; see the notes after them."], "with_the_phonons'_scattering": "Its phonons weren't calculated, so its stability is unchecked too.", "Hall_coefficient_at_295_K_for_assumed_scattering_1e-10_m3_C": {"r²SCAN": {"equal_mean_free_paths": {"field along a": 8.21, "field along b": 2.2, "field along c": -1.51, "mean": 2.97}, "equal_relaxation_times": {"field along a": 14.5, "field along b": 2.87, "field along c": 1.56, "mean": 6.3}}, "PBEsol": {"equal_mean_free_paths": {"field along a": 7.0, "field along b": 2.06, "field along c": -1.69, "mean": 2.46}, "equal_relaxation_times": {"field along a": 13.2, "field along b": 2.46, "field along c": 1.67, "mean": 5.78}}, "LAK": {"equal_mean_free_paths": {"field along a": 8.84, "field along b": 2.28, "field along c": -1.62, "mean": 3.17}, "equal_relaxation_times": {"field along a": 14.8, "field along b": 3.2, "field along c": 1.46, "mean": 6.47}}, "HSE06": {"equal_mean_free_paths": {"field along a": 10.2, "field along b": 2.09, "field along c": -0.331, "mean": 4.0}, "equal_relaxation_times": {"field along a": 14.8, "field along b": 2.67, "field along c": 1.61, "mean": 6.35}}, "r²SCAN with spin–orbit coupling": {"equal_mean_free_paths": {"field along a": 8.59, "field along b": 2.21, "field along c": -1.46, "mean": 3.12}, "equal_relaxation_times": {"field along a": 14.5, "field along b": 2.84, "field along c": 1.48, "mean": 6.28}}}, "its_mean_for_equal_paths": {"sign": "All 5 methods with a value have it positive, though they share that assumption.", "range_across_methods_1e-10_m3_C": 1.54, "as_percent_of_their_mean_size": 49.0}, "from_that_mean": {"r²SCAN": {"sign": "as of holes", "Hall_density_1e22_per_cm3": 2.1, "Hall_density_per_atom": 0.279, "Hall_mobility_for_each_nm_of_path_cm2_V_s": 1.46}, "PBEsol": {"sign": "as of holes", "Hall_density_1e22_per_cm3": 2.54, "Hall_density_per_atom": 0.337, "Hall_mobility_for_each_nm_of_path_cm2_V_s": 1.21}, "LAK": {"sign": "as of holes", "Hall_density_1e22_per_cm3": 1.97, "Hall_density_per_atom": 0.262, "Hall_mobility_for_each_nm_of_path_cm2_V_s": 1.54}, "HSE06": {"sign": "as of holes", "Hall_density_1e22_per_cm3": 1.56, "Hall_density_per_atom": 0.207, "Hall_mobility_for_each_nm_of_path_cm2_V_s": 2.01}, "r²SCAN with spin–orbit coupling": {"sign": "as of holes", "Hall_density_1e22_per_cm3": 2.0, "Hall_density_per_atom": 0.266, "Hall_mobility_for_each_nm_of_path_cm2_V_s": 1.53}}, "by_band_in_r²SCAN_for_equal_paths": {"about": "The bands near the Fermi level, upwards in energy, but for those with next to no part. Two that a screw axis sticks together on a face of the zone count as one.", "bands": [{"percent_of_the_conductivity": 0.8, "part_of_the_mean_Hall_coefficient_1e-10_m3_C": 0.639}, {"percent_of_the_conductivity": 52.3, "part_of_the_mean_Hall_coefficient_1e-10_m3_C": 3.6}, {"percent_of_the_conductivity": 47.0, "part_of_the_mean_Hall_coefficient_1e-10_m3_C": -1.27}]}, "magnetoresistance": {"about": "The rise of the resistivity in a field, in % and to no finer than 0.001, for equal paths. It depends only on the field times the path. A mean is over fields and currents along x, y and z. These values have no lab check.", "transverse_mean": {"r²SCAN": {"100 T nm": 1.9, "1000 T nm": 48.0}, "PBEsol": {"100 T nm": 2.0, "1000 T nm": 49.0}, "LAK": {"100 T nm": 1.9, "1000 T nm": 47.0}, "HSE06": {"100 T nm": 1.7, "1000 T nm": 46.0}, "r²SCAN with spin–orbit coupling": {"100 T nm": 1.9, "1000 T nm": 50.0}}, "longitudinal_mean": {"r²SCAN": {"100 T nm": 0.74, "1000 T nm": 15.0}, "PBEsol": {"100 T nm": 0.79, "1000 T nm": 16.0}, "LAK": {"100 T nm": 0.7, "1000 T nm": 14.0}, "HSE06": {"100 T nm": 0.67, "1000 T nm": 13.0}, "r²SCAN with spin–orbit coupling": {"100 T nm": 0.65, "1000 T nm": 14.0}}, "in_r²SCAN_at_100_T_nm": {"field along x": {"current along x": 0.39, "current along y": 3.0, "current along z": 0.73}, "field along y": {"current along x": 1.5, "current along y": 1.3, "current along z": 1.9}, "field along z": {"current along x": 1.2, "current along y": 3.2, "current along z": 0.49}}}, "Fermi_surface": {"r²SCAN": {"rho_lambda_1e-16_ohm_m2": {"along a": 14.3, "along b": 37.6, "along c": 19.3, "mean": 20.3}, "mean_speed_1e5_m_s": 4.2, "ballistic_conductance_1e15_S_m2": {"(001)": 0.384, "(100)": 0.452, "(010)": 0.242, "(110)": 0.44, "(101)": 0.429, "(011)": 0.365, "(111)": 0.42}}, "PBEsol": {"rho_lambda_1e-16_ohm_m2": {"along a": 14.5, "along b": 35.8, "along c": 19.5, "mean": 20.3}, "mean_speed_1e5_m_s": 3.87, "ballistic_conductance_1e15_S_m2": {"(001)": 0.38, "(100)": 0.449, "(010)": 0.248, "(110)": 0.437, "(101)": 0.425, "(011)": 0.364, "(111)": 0.417}}, "LAK": {"rho_lambda_1e-16_ohm_m2": {"along a": 14.4, "along b": 39.8, "along c": 19.6, "mean": 20.6}, "mean_speed_1e5_m_s": 4.26, "ballistic_conductance_1e15_S_m2": {"(001)": 0.379, "(100)": 0.449, "(010)": 0.232, "(110)": 0.436, "(101)": 0.424, "(011)": 0.359, "(111)": 0.415}}, "HSE06": {"rho_lambda_1e-16_ohm_m2": {"along a": 14.4, "along b": 39.1, "along c": 18.0, "mean": 19.9}, "mean_speed_1e5_m_s": 5.6, "ballistic_conductance_1e15_S_m2": {"(001)": 0.405, "(100)": 0.452, "(010)": 0.237, "(110)": 0.441, "(101)": 0.438, "(011)": 0.381, "(111)": 0.428}}, "r²SCAN with spin–orbit coupling": {"rho_lambda_1e-16_ohm_m2": {"along a": 14.4, "along b": 38.1, "along c": 19.5, "mean": 20.4}, "mean_speed_1e5_m_s": 4.13, "ballistic_conductance_1e15_S_m2": {"(001)": 0.38, "(100)": 0.448, "(010)": 0.239, "(110)": 0.436, "(101)": 0.426, "(011)": 0.361, "(111)": 0.418}}}, "at_0_K": {"Hall_coefficient_1e-10_m3_C": {"r²SCAN": {"equal_mean_free_paths": {"field along a": 6.9, "field along b": 1.72, "field along c": -1.96, "mean": 2.22}, "equal_relaxation_times": {"field along a": 14.4, "field along b": 2.89, "field along c": 1.48, "mean": 6.26}}}, "largest_change_of_a_component_with_finer_meshes_and_sheets_in_r²SCAN": {"equal_mean_free_paths": {"1e-10_m3_C": 0.014, "percent_of_the_largest_component": 0.2}, "equal_relaxation_times": {"1e-10_m3_C": 0.022, "percent_of_the_largest_component": 0.2}}}, "copper_calculated_likewise": {"Hall_coefficient_at_295_K_1e-10_m3_C": {"with_the_phonons'_scattering": {"r²SCAN": -0.399, "PBEsol": -0.389, "RPBE": -0.477}, "equal_mean_free_paths": {"r²SCAN": -0.357, "PBEsol": -0.358, "LAK": -0.35, "HSE06": -0.375}, "equal_relaxation_times": {"r²SCAN": -0.452, "PBEsol": -0.453, "LAK": -0.444, "HSE06": -0.472}}, "transverse_magnetoresistance_at_100_T_nm_percent": {"r²SCAN": 0.027, "PBEsol": 0.027, "LAK": 0.027, "HSE06": 0.028}}, "structure_in_r²SCAN": {"conventional_cell": {"lengths_A": [5.1498, 13.5868, 6.8224], "angles_deg": [90.0, 90.0, 90.0]}, "primitive_vectors_A": [[2.5749, -6.7934, 0.0], [2.5749, 6.7934, 0.0], [0.0, 0.0, 6.8224]], "fractional_sites": [["Hf", 0.8961, 0.1039, 0.4016], ["Hf", 0.6039, 0.3961, 0.9016], ["Hf", 0.3961, 0.6039, 0.0984], ["Hf", 0.1039, 0.8961, 0.5984], ["Ni", 0.0, 0.0, 0.0], ["Ni", 0.5, 0.5, 0.5], ["Ni", 0.9791, 0.5209, 0.25], ["Ni", 0.5209, 0.9791, 0.75], ["Ni", 0.0209, 0.4791, 0.75], ["Ni", 0.4791, 0.0209, 0.25], ["Si", 0.8119, 0.6881, 0.25], ["Si", 0.6881, 0.8119, 0.75], ["Si", 0.1881, 0.3119, 0.75], ["Si", 0.3119, 0.1881, 0.25], ["Si", 0.8186, 0.1814, 0.0219], ["Si", 0.6814, 0.3186, 0.5219], ["Si", 0.3186, 0.6814, 0.4781], ["Si", 0.1814, 0.8186, 0.9781]]}, "notes_on_the_results": {"doubts": ["In HSE06 the program warned of a possible lower state, with a gap or unpaired spins, though true metals can get that warning too. None was searched for.", "For a field along at least one axis, the Hall coefficient's sign depends on the scattering.", "In r²SCAN its ρλ differs 2.6-fold between directions, so a polycrystal's Hall coefficient can lie far from this mean."]}, "run_times": ["r²SCAN relaxation of the crystal, with a search for lower electronic states, in our DFT code (18 atoms): 337 s on 32 vCPUs (AMD EPYC).", "r²SCAN Fermi sheets at 295 K, with their orbits in a magnetic field, in our DFT code (18 atoms): 647 s on 16 vCPUs (Intel Xeon).", "r²SCAN Fermi sheets at 0 K, with their orbits in a magnetic field, in our DFT code, 2 runs (18 atoms): 104 to 219 s each on 16 vCPUs (AMD EPYC 9755, Intel Xeon).", "PBEsol Fermi sheets at 295 K, with their orbits in a magnetic field, in our DFT code (18 atoms): 1,342 s on 16 vCPUs (Intel Xeon).", "LAK Fermi sheets at 295 K, with their orbits in a magnetic field, in our DFT code (18 atoms): 1,333 s on 16 vCPUs (Intel Xeon).", "HSE06 Fermi sheets at 295 K, with their orbits in a magnetic field, in our DFT code (18 atoms): 828 s on 16 vCPUs (Intel Xeon).", "r²SCAN with spin–orbit coupling Fermi sheets at 295 K, with their orbits in a magnetic field, in our DFT code, in which at least one calculation stopped for want of memory: 1,431 s on 16 vCPUs (AMD EPYC 9755).", "r²SCAN with spin–orbit coupling Fermi sheets at 295 K, with their orbits in a magnetic field, in our DFT code (18 atoms): 407 s on 16 vCPUs (AMD EPYC 9755).", "r²SCAN with spin–orbit coupling Fermi sheets at 295 K, for the sum over their triangles, in our DFT code (18 atoms): 418 s on 16 vCPUs (Intel Xeon)."]}